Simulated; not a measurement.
{"formula": "Sc5Ag", "space_group": "P4/mmm", "property": "relaxed structure and formation energy", "method": {"name": "r²SCAN", "program": "dft", "known_error": "On alloys and other crystals with few anions or none in our tests, it missed measured formation enthalpies by 0.05 eV per atom and volumes by 1.5% on average. Its competing phases and elements may have used any of our builds. Put on one zero, their energies agreed within 0.13 meV per atom in nine of ten, but about one magnetic run in fifty ended in another state."}, "notes": ["A learned potential took the relaxation's first steps, and DFT finished it. No distortion of lower symmetry was looked for, except any that an order of spins or orbitals brings, so the crystal may be unstable against one.", "The hull is built from a list of measured and predicted phases of these elements, in the same method. Most of those were relaxed by a learned potential and then loosely by DFT, which in a few left the potential's cell as it was.", "In our tests the cohesive energies of 22 transition metals missed by 0.4 eV per atom on average, and a compound carries its elements' errors in proportion.", "The states at the Fermi level are averaged over about 0.1 eV.", "A label such as Sc1 counts that element's sites, in the structure's order.", "The formation energy is relative to hcp Sc (ferromagnetic in r²SCAN, unlike the real metal; the moments lower that metal by about 40 meV per Sc atom) and fcc Ag.", "Our list of phases has no other structure of this formula, so none was compared.", "r²SCAN can give a metal moments that are too large, or that the real one lacks, and can choose the wrong order."], "caution": "Some of these results are doubtful; see the notes after them.", "structure": {"cell": {"a": 3.427, "c": 11.932}, "sites": [["Sc", "1a", 0, 0, 0], ["Sc", "2g", 0, 0, 0.3566], ["Sc", "2h", 0.5, 0.5, 0.1807], ["Ag", "1d", 0.5, 0.5, 0.5]], "relaxed_in": "r²SCAN", "before_relaxation": {"source": "a calculated one from the Alexandria database", "space_group": "P4/mmm", "cell": {"a": 3.261, "c": 13.083}, "sites": [["Sc", "1a", 0, 0, 0], ["Sc", "2g", 0, 0, 0.3545], ["Sc", "2h", 0.5, 0.5, 0.1768], ["Ag", "1d", 0.5, 0.5, 0.5]]}}, "values": {"formation_energy_eV_per_atom": -0.047, "energy_above_hull_meV_per_atom": 50, "cohesive_energy_eV_per_atom": 3.88, "band_gap_eV": 0.0, "states_at_fermi_level_per_eV_per_atom": 0.87, "unenhanced_sommerfeld_coefficient_mJ_per_K2_per_mol_of_atoms": 2.06, "density_g_per_cm3": 3.94, "volume_Å3_per_atom": 23.35, "magnetic_order": "ferrimagnetic", "kind_of_order_is_decided_in_this_method": false, "net_moment_μB_per_formula_unit": 1.15, "dimensions_of_bonding": 3, "is_polar": false, "nearest_neighbours_Å": {"Sc–Ag": 2.97, "Sc–Sc": 3.21}, "neighbours": {"Sc1": "12 Sc (8 at 3.24 and 4 at 3.43 Å) [cuboctahedron]", "Sc2": "4 Ag at 2.97 Å and 9 Sc (4 at 3.21, 1 at 3.42 and 4 at 3.43 Å)", "Sc3": "12 Sc (4 at 3.21, 4 at 3.24 and 4 at 3.43 Å)", "Ag": "8 Sc at 2.97 Å and 4 Ag at 3.43 Å"}, "lowest_mixture_of_other_formulas": [{"formula": "Sc2Ag", "space_group": "Fd-3m", "share_of_atoms": 0.5, "formation_energy_eV_per_atom": -0.195, "structure_is_from": "Alexandria"}, {"formula": "Sc", "share_of_atoms": 0.5}], "energy_above_that_mixture_meV_per_atom": 50}, "notes_on_the_results": {"notes": ["The magnetic order is undecided, since the lowest states are too close to rank with confidence."]}, "run_times": {"relaxation_and_ground_state": ["The learned potential PET-MAD, first guess at the structure, which DFT may not use (6 atoms): 12 s on 4 vCPUs (AMD EPYC).", "r²SCAN single point, 21 runs: from 8 s (6 atoms, 288 k-points, light settings) to 46 s (12 atoms, 144 k-points, spin-polarised, light settings) on 4 vCPUs (AMD EPYC), summing to 8.4 min.", "r²SCAN single point, 10 runs (spin-polarised): from 18 s (12 atoms, 144 k-points, light settings) to 50 s (24 atoms, 72 k-points, light settings) on 16 vCPUs (AMD EPYC), summing to 4.3 min.", "r²SCAN relaxation, 3 runs (spin-polarised): from 11 s (6 atoms, 256 k-points, 5 steps) to 23 s (12 atoms, 128 k-points, 6 steps) on 16 vCPUs (AMD EPYC), summing to 46 s.", "r²SCAN single point, 8 runs (spin-polarised, light settings): from 42 s (6 atoms, 400 k-points) to 2.3 min (6 atoms, 324 k-points) on 4 vCPUs (AMD EPYC), summing to 11 min.", "r²SCAN single point, 4 runs (12 atoms, 144 k-points, spin-polarised, light settings): 23 to 29 s each on 16 vCPUs, summing to 1.8 min.", "r²SCAN single point with band energies (6 atoms, 676 k-points, bands at 170 k-points, spin-polarised): 14 s on 16 vCPUs (AMD EPYC).", "Together these used 3.2 vCPU-hours."]}}